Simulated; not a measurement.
{"formula": "Y3TaO7", "space_group": "P-1", "property": "large polarons", "method": {"name": "r²SCAN, by Fröhlich's model and Feynman's solution of it, from the band masses, the Born charges and the vibrations at Γ", "program": "dft", "known_error": "In our tests on six simple semiconductors and halides, the electrons' coupling lay within 20% of the value that follows from measurements in five (listed by Devreese, arXiv:cond-mat/0004497) and was half of it in CuCl (whose measured phonon we took from memory), and holes, edges of d or f bands and compounds of Pb, Bi or Po weren't tested."}, "notes": ["Spin–orbit coupling is left out. Where an edge is made of the levels of Ta, other than s levels, it can change that carrier's mass severalfold, and the other values change with the mass.", "Masses are in electron masses, at the polar phonons' energy from each band edge, and α is the Fröhlich coupling. The model leaves out short-range forces, which can trap a carrier whatever its α.", "Here k is in the reciprocal vectors of the cell that is given.", "The remaining notes are on the crystal's structure and ground state.", "In a wide-gap oxide of Ti, V, Nb, Ta, Mo or W, the gap in r²SCAN is typically 0 to 15% below the measured edge of absorption, by our tests."], "structure": {"cell": {"a": 6.335, "b": 6.447, "c": 7.539, "alpha": 73.19, "beta": 89.79, "gamma": 82.39}, "sites": [["Y", "2i", 0.2633, 0.4634, 0.3838], ["Y", "2i", 0.2643, 0.4576, 0.8904], ["Y", "2i", 0.4555, 0.9927, 0.75], ["Ta", "1a", 0, 0, 0], ["Ta", "1b", 0, 0, 0.5], ["O", "2i", 0.0751, 0.6689, 0.1045], ["O", "2i", 0.079, 0.6768, 0.5542], ["O", "2i", 0.0863, 0.9599, 0.7607], ["O", "2i", 0.2906, 0.068, 0.0174], ["O", "2i", 0.2911, 0.0704, 0.4492], ["O", "2i", 0.443, 0.3474, 0.6647], ["O", "2i", 0.4602, 0.3612, 0.1595]], "relaxed_in": "r²SCAN", "starting_structure": "a guess, made by putting other elements into another crystal's structure, and relaxing or resizing it with learned potentials"}, "values": {"electron_frohlich_coupling": 4.41, "electron_polaron_binding_meV": 337, "electron_polaron_mass_m_e": null, "hole_frohlich_coupling": null, "hole_polaron_binding_meV": null, "hole_polaron_mass_m_e": null, "mean_longitudinal_polar_phonon_meV": 71}, "ground_state": {"method": "r²SCAN", "program": "dft", "energy_above_hull_meV_per_atom": 0, "magnetic_order": "none"}, "notes_on_the_results": {"notes": ["ε∞ is 4.22 and ε₀ is 25.7, and 1/ε∞ − 1/ε₀, as a mean over directions, is 0.198. The longitudinal polar modes that screen most lie between 51 and 93 meV.", "Electrons, at the zone-boundary point k = (0.5, 0, 0): the conductivity mass is 2.1, and α uses ⟨√m⟩² = 2.6. Summed over the polar modes, α is 4.41, and with a mean phonon of 72 meV the length √(ħ/2mω) is 4.6 Å. The polaron is bound by 337 meV, and its mass is 9.9. With the band's anisotropy, the coupling adds to the polaron's mass, to first order, as α = 5.93 would in a round band. By direction and band, the masses run from about 0.96 to 25 or more, so one mass stands for them only roughly. The polaron's mass counts as no value, since at so strong a coupling it rises steeply with any error in α, and the carrier may trap itself. Many carriers would lie further from the edge than the band was followed, so the conductivity mass and the polaron's mass are rough. At Γ the conduction bands are within 0.03 eV of this edge, which a parabola with that conductivity mass wouldn't be, so the electrons' values are rough.", "Holes, at Γ: the conductivity mass is 3.3, and α uses ⟨√m⟩² = 3.2. Summed over the polar modes, α is 4.90, and with a mean phonon of 72 meV the length √(ħ/2mω) is 4.1 Å. The polaron is bound by 379 meV, and its mass is 22. With the band's anisotropy, the coupling adds to the polaron's mass, to first order, as α = 7.03 would in a round band. By direction and band, the masses run from about 0.63 to 12 or more, so one mass stands for them only roughly. The polaron's mass is unsure, since at so strong a coupling it rises steeply with any error in α, and the carrier may trap itself. Many carriers would lie further from the edge than the band was followed, so the conductivity mass and the polaron's mass are rough. None of these numbers for the holes counts as a value, since in r²SCAN another valley at a point near k = (0.44, 0.22, −0.16), or a flat stretch of the band, lies within 0.05 eV of their edge, and the model leaves that out.", "Each band within 0.12 eV of an edge is calculated out to 0.4 Å⁻¹ from it, and interpolated smoothly between the calculated directions. The conductivity mass is from the carriers' mean squared speed in those bands, by Boltzmann's weights. Their kT is set to two fifths of the phonons' energy, so that a parabolic band's current would be carried at that energy.", "For the coupling and the range of masses, a band is taken as a parabola in each direction, which understates α and the polaron's mass where it flattens further out. Where it doesn't reach the phonons' energy, the parabola is fitted where it comes nearest to that, and is rough. In the coupling, a split-off band counts by its Boltzmann factor at 300 K, or is left out if it's over 0.04 eV away and flat in some direction. A polaron's mass is the conductivity mass times the factor that Feynman's whole solution gives for the ellipsoid that best fits its band."]}, "run_times": {"this_property": ["r²SCAN DFPT Γ-point phonons, permittivity and Born charges with their ground state (22 atoms, 36 k-points, further k-points of its own for the field's response): 60 s on 16 vCPUs (AMD EPYC).", "r²SCAN single point with band energies, 5 runs (22 atoms, 36 k-points): from 5 s (bands at 15 k-points) to 28 s (bands at 189 k-points) on 16 vCPUs (AMD EPYC), summing to 67 s.", "Together these used 34 vCPU-minutes."]}}